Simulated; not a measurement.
{"formula": "Hf3Cu2Al4", "space_group": "C2/m", "property": "electric field gradients and quadrupole couplings", "method": {"name": "r²SCAN", "program": "dft", "known_error": "In our tests on 74 crystals, 83 quadrupole couplings of various elements lay typically 10% from the measured ones, and within 25% four times in five, though small ones can be far off."}, "notes": ["The gradients are for atoms at rest. Vzz is the tensor's principal value of largest size. A coupling is the size of eQVzz/h, for the isotope's tabulated quadrupole moment Q (Stone, IAEA, INDC(NDS)-0833, 2021). A site's number counts its element's sites in the structure's order.", "Spin–orbit coupling is left out, which can move the gradients at and beside Hf. In our tests it moved some heavy elements' by next to nothing, and Bi's in Bi₂Se₃ by over half."], "structure": {"cell": {"a": 9.688, "b": 4.307, "c": 8.064, "beta": 117.06}, "sites": [["Hf", "2a", 0, 0, 0], ["Hf", "4i", 0.3405, 0, 0.328], ["Cu", "4i", 0.3796, 0, 0.7113], ["Al", "4i", 0.069, 0, 0.394], ["Al", "4i", 0.282, 0, 0.9387]], "relaxed_in": "r²SCAN", "starting_structure": "a calculated one from the Alexandria database"}, "values": {"sites": {"Hf1": {"Vzz_1e21_V_per_m2": -30.1, "asymmetry": 0.11, "isotope": "177Hf", "quadrupole_coupling_size_MHz": 2453, "highest_NQR_line_MHz": 525}, "Hf2": {"Vzz_1e21_V_per_m2": -30.4, "asymmetry": 0.12, "isotope": "177Hf", "quadrupole_coupling_size_MHz": 2477, "highest_NQR_line_MHz": 530}, "Cu": {"Vzz_1e21_V_per_m2": 0.69, "asymmetry": 0.21, "Vzz_axis": "at 81° to its shortest bond (to Al)", "isotope": "63Cu", "quadrupole_coupling_size_MHz": 3.69, "highest_NQR_line_MHz": 1.86}, "Al1": {"Vzz_1e21_V_per_m2": 2.53, "asymmetry": 0.48, "isotope": "27Al", "quadrupole_coupling_size_MHz": 8.95, "highest_NQR_line_MHz": 2.58}, "Al2": {"Vzz_1e21_V_per_m2": 1.96, "asymmetry": 0.39, "isotope": "27Al", "quadrupole_coupling_size_MHz": 6.94, "highest_NQR_line_MHz": 2.03}}}, "ground_state": {"method": "r²SCAN", "program": "dft", "energy_above_hull_meV_per_atom": 57, "magnetic_order": "none"}, "notes_on_the_results": {"notes": ["By Löwdin's projections, Cu's d orbitals hold 9.66 electrons, and dxy + dx²−y² − (dxz + dyz)/2 − dz² is −0.05, with z along the axis of Vzz. These counts move charge from anions to cations, so they compare only between sites with like neighbours, and to about 0.03 electron. A positive imbalance makes Vzz more positive, but uneven p orbitals, which aren't counted, often outweigh it.", "At Hf1, Hf2, Al1 and Al2, a coarser mesh of k-points may change the gradient by up to a quarter, or by 0.04 × 10²¹ V/m² where it is small."]}, "run_times": {"this_property": ["r²SCAN single point with electric field gradients, 2 runs (9 atoms): 13 s (1,536 k-points) and 41 s (3,000 k-points) on 16 vCPUs (AMD EPYC).", "r²SCAN single point (9 atoms, 576 k-points): 15 s on 16 vCPUs (AMD EPYC).", "Together these used 18 vCPU-minutes."]}}